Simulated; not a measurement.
{"formula": "SrBe2N2", "space_group": "I4/mcm", "property": "band gap under pressure", "method": {"name": "r²SCAN, from cells of slightly less and more volume with the shape and atoms relaxed, at 0 K", "program": "dft", "known_error": "In our tests of r²SCAN on nine mostly stiff crystals without moments, the gap's dE/d ln V was on average 1.0 eV from the measured one and its dE/dP 7 meV per GPa, though a soft crystal's error per GPa can be many times that."}, "notes": ["The remaining notes are on the crystal's structure and ground state.", "The gap in r²SCAN is typically 20 to 30% too narrow, by our tests."], "values": {"gap_slope_with_pressure_meV_per_GPa": 52.2, "gap_slope_with_log_volume_eV": -5.1, "least_direct_gap_slope_with_log_volume_eV": -4.79, "hydrostatic_bulk_modulus_GPa": 97.7}, "structure": {"cell": {"a": 5.598, "c": 7.564}, "sites": [["Sr", "4a", 0, 0, 0.25], ["Be", "8h", 0.127, 0.627, 0], ["N", "8h", 0.3321, 0.8321, 0]], "relaxed_in": "r²SCAN", "starting_structure": "a measured one from the Crystallography Open Database"}, "ground_state": {"method": "r²SCAN", "program": "dft", "energy_above_hull_meV_per_atom": 0, "band_gap_eV": 2.34, "magnetic_order": "none"}, "notes_on_the_results": {"notes": ["With 2% less and more volume (steps of 0.02 in ln V), and the shape and atoms relaxed, the pressure changes by +2.03 and −1.88 GPa, which is a bulk modulus of 97.7 GPa. Each 1% of volume changes a by 0.18% and c by 0.64%.", "The r²SCAN gap changes by +101 meV when squeezed and by −103 meV when stretched, so dE/d ln V is −5.10 eV and dE/dP is 52.2 meV per GPa.", "The least direct gap changes by +93 meV when squeezed and by −98 meV when stretched, so its dE/d ln V is −4.79 eV and its dE/dP is 49.0 meV per GPa."]}, "run_times": {"this_property": ["r²SCAN relaxation in a fixed cell, 5 runs (10 atoms, 7×7×7 k-mesh): from 8 s (1 step) to 11 s (3 steps) on 4 vCPUs (AMD EPYC), summing to 51 s.", "r²SCAN single point with band energies, 3 runs (10 atoms, 75 k-points): from 6 s to 7 s (both of those: bands at 32 k-points) on 4 vCPUs (AMD EPYC), summing to 20 s.", "Together these used 4.7 vCPU-minutes."]}}